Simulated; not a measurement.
{"formula": "Tl6SI4", "space_group": "P4/mnc", "property": "Bader charges", "method": {"name": "r²SCAN+rVV10, with Bader's analysis of the density", "program": "our DFT code", "known_error": "In our tests on over 100 crystals, our DFT code's and VASP's mean charges of an element differed by 0.01 e in the median, and by about 0.3 e at most, in perchlorates, where our DFT code's match a calculation with all the electrons."}, "notes": ["A Bader charge is not an oxidation state: in a salt it's usually smaller, and in an alloy it also counts how the atoms share the space.", "Our own script averages the atoms' charges, and gives any maximum of the density on a bond between two like atoms of a non-metal or metalloid to those atoms.", "The values leave out spin–orbit coupling.", "The remaining notes are on the crystal's structure and ground state.", "Without spin–orbit coupling, the gap in r²SCAN+rVV10 of a halide of Tl or Pb is typically about 10% too narrow.", "With spin–orbit coupling a gap in r²SCAN+rVV10 is usually too narrow, so it needn't be nearer the real one than the gap without."], "caution": "The crystal's structure or ground state is in some doubt; see the notes after the results.", "structure": {"cell": {"a": 9.123, "c": 9.635}, "sites": [["Tl", "4e", 0, 0, 0.2999], ["Tl", "8h", 0.1086, 0.3106, 0], ["S", "2a", 0, 0, 0], ["I", "8g", 0.1623, 0.6623, 0.25]], "relaxed_in": "r²SCAN+rVV10", "starting_structure": "a measured one from the Crystallography Open Database"}, "values": {"mean_charges_e": {"Tl": 0.55, "S": -1.0, "I": -0.58}, "mean_basin_volumes_Å3": {"Tl": 32.6, "S": 27.1, "I": 44.5}}, "ground_state": {"method": "r²SCAN+rVV10", "program": "our DFT code", "energy_above_hull_meV_per_atom": 0, "magnetic_order": "none"}, "notes_on_the_results": {"notes": ["The remaining notes are on the crystal's structure and ground state.", "The ground state's band edges weren't searched for again with spin–orbit coupling, so its gap with that may be too wide."]}, "run_times": {"this_property": ["Our DFT code, r²SCAN+rVV10 single point with Bader charges (22 atoms, 54 k-points): 22 s on 16 vCPUs (AMD EPYC)."]}}